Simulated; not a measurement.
{"film": "amorphous InGaZnO₄ of low density (5.24 g/cm³)", "defect": "one H in an oxygen vacancy", "series": "Single H atoms in oxygen vacancies in amorphous InGaZnO₄ of low density (5.24 g/cm³), from site to site", "method": "Plane-wave PAW DFT in our DFT code, at the one k-point (¼, ¼, ¼) and at the film's own fixed lattice. r²SCAN found the structures, with the middle of a smooth cutoff at 330 eV in the searches and then at 540 eV. HSE06, DD-PBE0 and HISS are single points at those structures, at 510 eV. DD-PBE0 has 1/ε∞ = 0.307 of exact exchange, by the film's calculated ε∞, and HISS is a double range-separated hybrid. An even number of electrons was relaxed without spin, and then tested for a lower magnetic state in r²SCAN, but in the hybrids only at saddles with a narrow gap. \"HSE06, relaxed\" is no single point, but has each structure converged again in HSE06. At each charge DFT relaxed starting structures about the site, and for a full shell that stayed there a learned potential proposed more. The lowest form at the site was taken, which needn't be the lowest in the cell. Where hops were searched, it then settled, step by step, into any lower minimum that it reaches with its electrons kept, either over less than 0.2 eV or, if that minimum is no hop away, by a way no higher than its lowest hop. Values are for the settled form unless they say otherwise. Only forms with the H on metal were searched, and a hydroxyl beside trapped electrons may lie lower. Further electrons count as the defect's if a metal within 4.2 Å of the H has a good share of them, so their trap may be a new bond beside it. Some starts at −1 moved metals or an O by 1 to 3 Å to make room for one, and how fast such a form arises is unknown. The learned potential followed up only the first round of those starts, and only where that gave a new or lower form. A formation energy has the Fermi level at the conduction edge, counts O from ½O₂ and H from ½H₂ at rest, and has Kumagai and Oba's correction for a charge's images. A level (q/q′) is the Fermi level at which those charges tie. Levels are counted from the same method's conduction edge in the perfect cell, with its atoms at rest, so a negative one is in the gap and a positive one in the band. That edge is at Γ, from a 2×2×2 mesh. Electrons that spread over more than a quarter of the atoms are the band's, and give no value. Atoms' shares and charges, lengths and harmonic wavenumbers are r²SCAN's. A free energy adds the ideal gas and three modes for each atom that comes or goes, and no other change in the film's vibrations or edges. To see whether the glass itself had relaxed, each full shell's form was undone, with any missing O put back in the best of up to 25 holes. A form one hop away wasn't, and may include such a gain. It's the end of one of the lowest few hops, and others may end lower. In, Ga and Zn count as bonded to O within 2.65, 2.35 and 2.5 Å, and to H within 2.45, 2.2 and 2.25. A bond to O is broken or made if it passes that by 0.15 Å on both sides. Coordinates are in Å from the O, the vacant site, the H or the middle of two H.", "film's_making": "The film is modelled by 8 cubic, periodic and stoichiometric cells of 168 atoms, with no surface and no hydrogen of their own. A learned potential cooled each from a melt, at 10 K/ps from 1,900 to 700 K, in a swollen box that it then released, which left it less dense, with wider voids. r²SCAN relaxed the cells to zero pressure, though a cube keeps a shear stress of about 1 GPa, and aged them: it put a vacancy (neutral, and +2) or a proton at each O, or a hydride beside each metal atom, relaxed, undid that and relaxed again, and kept any form that was over 0.04 eV lower with no O–O or metal–metal bond. A wider search can still find lower ones. A sputtered or ALD film isn't made so, and its structure may differ.", "known_errors": "At 34 sites r²SCAN's search was repeated with twice the effort and another seed. Of their 60 forms, 49 kept their energy within 0.05 eV. Seven came out lower, by up to 0.4 eV (about 30% of r²SCAN's gap), and four higher, by up to 0.75. Forms in five compositions were relaxed again in cells eight times as large, in r²SCAN at the lower cutoff and with no new search. Some bare vacancies then gave their electrons to the band, and fell by 0.4 to 1.5 eV (30% of r²SCAN's gap or more), so the small cell can hold forms that a film wouldn't. They were all three neutral ones whose filled level lay within 0.3 eV of the conduction edge, three of 13 from there to 0.7, and seven of nine at +1 within 0.6, but none of 13 deeper forms. With electrons kept at the defect, 39 levels moved by 0.05 eV (root mean square; 4% of that gap), and 81 formation energies by 0.06, but 20 others, in which more than five atoms move over 0.5 Å, by 0.18 (15%). At the same structures, 16 r²SCAN levels differed in VASP by 0.04 eV, and 40 formation energies by 0.07 (root mean squares; 3 and 5% of the gap). From each method's conduction edge, 29 levels lay on average 0.57 eV higher in r²SCAN than in the RPA with G₀W₀'s edge, and 0.40 higher in HSE06 (19 and 14% of G₀W₀'s gap). DD-PBE0's and HISS's differed from the RPA's by 2 and 5% of it (root mean squares), though their gaps are 17% wider. Those tests were made before starts that rearrange the film were added at −1. With about twice the starts, that form's energy then stayed within 0.05 eV at 11 of 16 sites, fell at two, by up to 0.7 eV (about half of r²SCAN's gap), and rose at three, by up to 0.5. In cells eight times as large, 20 forms with two electrons trapped beside one H were relaxed again too. Five of the nine whose filled level lay over r²SCAN's conduction edge or within 0.3 eV of it gave them to the band, but none of 11 deeper ones. With their electrons kept, their levels moved by 0.05 eV (root mean square; 3% of r²SCAN's gap). ", "lab_check": "We found no measured thermodynamic level or formation energy of this defect in an amorphous film, so those and their trends with composition are unchecked. In crystalline ZnO, r²SCAN makes H on an O site a shallow donor, as is observed. Five of hydrogen's harmonic wavenumbers in crystalline ZnO and In₂O₃ were 5.3% from measured ones in r²SCAN (root mean square, with the stretches' anharmonicity taken out), which just misses our bar of 5%. This defect's two were 8% low and 5% high. HSE06's gap of amorphous InGaZnO₄ is 21% under measured ones, and DD-PBE0's and HISS's are 8 to 9% over.", "cell": {"atoms": "In24 Ga24 Zn24 O96", "side_Å": 13.5, "film's_density_g/cm³": 5.24}, "site": "cell 4, site 93 (Ga2Zn), an O that was chosen at random, apart from its cell's others, but its defect then led to a lower form of the cell, in which it needn't be a typical one", "that_O_in_the_perfect_film": {"its_metals_(and_how_many_O_each_has)": "Ga at 1.85 Å (4 O), Ga at 1.86 Å (4 O), Zn at 2.27 Å (5 O)", "Bader_charge_e": -1.31, "electron's_potential_energy_over_the_mean_at_O_eV": 0.09, "atoms_within_3.5_Å_xyz": "O 0.00 0.00 0.00; Ga 1.77 0.55 -0.08; Ga -0.59 -1.75 0.17; Zn -1.65 1.39 -0.71; O 1.56 2.32 0.42; O 2.06 0.55 -1.90; O -1.64 -1.74 1.67; O -2.93 -0.07 -0.50; O 0.82 -2.89 0.38; O -0.90 1.31 -2.73; O 3.19 -0.41 0.65; O -1.64 -2.64 -1.19; O -1.52 2.81 0.95; Zn 2.51 -2.17 0.47; In 0.23 2.59 2.13; Ga 0.87 1.52 -2.94"}, "cell's_gap_eV": {"r²SCAN": 1.58, "HSE06": 2.68, "DD-PBE0": 3.92, "HISS": 3.56, "HSE06, relaxed": 2.71}, "calculated_static_permittivity_in_the_correction": 10.0, "charges": [{"charge": "+1", "starting_structures": "28", "hydrogen_is": "H on metal", "hydrogen": [{"nearest_O_Å": 2.763, "its_metals": "Ga at 1.57 Å (3 O)", "Bader_charge_e": -0.4}], "from_the_chosen_site_Å": 0.52, "film's_change": {"furthest_move": "Ga by 1.24 Å", "move_over_0.5_Å": "1 Ga and 1 O", "bonds_broken": "1 In–O", "bonds_made": "1 Ga–O"}, "atoms_within_3.5_Å_xyz": "H 0.00 0.00 0.00; Ga -0.39 -1.46 0.41; Zn -1.80 1.90 -0.41; O 2.20 0.78 -1.47; O -2.79 0.24 -0.16; O 1.11 -2.49 0.65; O -1.43 -1.47 1.94; O -0.83 1.65 -2.29; O -1.47 -2.41 -0.91; O 1.62 2.58 0.74; Zn 2.72 -1.56 0.63; Ga 0.97 1.78 -2.48; Ga 3.02 1.49 0.07; Ga -2.99 -1.23 -1.25", "H's_wavenumbers_cm⁻¹": [1865, 669, 566], "formation_energy_eV": {"r²SCAN": 2.89, "HSE06": 3.03, "DD-PBE0": 3.62, "HISS": 3.67, "HSE06, relaxed": 3.07}, "of_which_the_images'_correction_in_r²SCAN_eV": 0.1, "to_add_for_a_free_energy_eV": {"for its O, against 0.2 bar of O₂": {"100 °C": -0.38}, "for its H, against 0.05 bar of H₂": {"100 °C": 0.3}, "note": "Those two gases can't be in equilibrium together. In H₂, water sets a far lower potential for O, which wasn't calculated."}}, {"charge": "0", "starting_structures": "12, of which 8 gave electrons to the conduction band and 1 trapped their charge elsewhere in the film", "hydrogen_is": "H on metal", "hydrogen": [{"nearest_O_Å": 2.664, "its_metals": "Ga at 1.67 Å (3 O), Ga at 1.90 Å (2 O)", "Bader_charge_e": -0.46}], "trapped_electrons": {"of_the_highest_filled_level": "Ga with 2 O has 45% (and gains 0.73 e)"}, "from_the_chosen_site_Å": 1.11, "film's_change": {"furthest_move": "Ga by 1.83 Å", "move_over_0.5_Å": "1 Ga and 1 O", "bonds_broken": "1 Ga–O", "bonds_made": "1 In–O"}, "trapped_electrons'_Kohn–Sham_level_eV": {"r²SCAN": -0.38, "HSE06": -0.99, "DD-PBE0": -2.11, "HISS": -1.58, "HSE06, relaxed": -1.02}, "formation_energy_eV": {"r²SCAN": 4.99, "HSE06": 4.97, "DD-PBE0": 5.07, "HISS": 5.33, "HSE06, relaxed": 4.97}}, {"charge": "−1", "starting_structures": "96, of which 39 gave electrons to the conduction band, 7 trapped their charge elsewhere in the film and 4 went to another place or bonding", "hydrogen_is": "H on metal", "hydrogen": [{"nearest_O_Å": 2.722, "its_metals": "Ga at 1.56 Å (3 O)", "Bader_charge_e": -0.41}], "trapped_electrons": {"of_the_highest_filled_level": "Zn with 2 O has 23% (and gains 0.55 e), Ga with 3 O has 19% (and gains 0.64 e)", "closest_of_those_metals": "Zn–Ga at 2.40 Å, against 2.87 in the perfect film"}, "from_the_chosen_site_Å": 0.82, "film's_change": {"furthest_move": "O by 1.75 Å", "move_over_0.5_Å": "1 O and 1 Ga", "bonds_broken": "1 Zn–O"}, "atoms_within_3.5_Å_xyz": "H 0.00 0.00 0.00; Ga -0.33 -1.41 0.58; Zn -1.67 2.05 -0.21; O -2.69 0.39 0.02; O -1.34 -1.28 2.13; O -1.42 -2.37 -0.73; O -0.64 1.89 -2.09; O 1.06 -2.52 0.94; O 2.42 1.05 -1.23; Ga 2.90 0.93 0.67; Zn 2.61 -1.43 0.97; Ga 1.17 1.98 -2.22; Ga -2.90 -1.10 -1.05; O 1.92 2.62 1.00", "H's_wavenumbers_cm⁻¹": [1899, 696, 569], "trapped_electrons'_Kohn–Sham_level_eV": {"r²SCAN": -0.33, "HSE06": -1.0, "DD-PBE0": -2.1, "HISS": -1.55, "HSE06, relaxed": -1.04}, "formation_energy_eV": {"r²SCAN": 4.7, "HSE06": 4.43, "DD-PBE0": 3.99, "HISS": 4.41, "HSE06, relaxed": 4.38}, "of_which_the_images'_correction_in_r²SCAN_eV": 0.14, "to_add_for_a_free_energy_eV": {"for its O, against 0.2 bar of O₂": {"100 °C": -0.38}, "for its H, against 0.05 bar of H₂": {"100 °C": 0.31}, "note": "Those two gases can't be in equilibrium together. In H₂, water sets a far lower potential for O, which wasn't calculated."}}], "level_(+1/−1)_from_the_conduction_edge_eV": {"r²SCAN": 0.9, "HSE06": 0.7, "DD-PBE0": 0.19, "HISS": 0.37, "HSE06, relaxed": 0.66}, "stable_charge_at_the_conduction_edge,_before_any_hop": {"r²SCAN": "+1", "HSE06": "+1", "DD-PBE0": "+1", "HISS": "+1", "HSE06, relaxed": "+1"}, "those_methods_agree_on_it": true, "notes": ["Adding this defect and undoing it lowered the cell by 0.14 eV in r²SCAN, so the search began again from the lower cell, in which the chosen O may have moved, and all values are counted from that.", "At charge 0, in r²SCAN, the highest filled level lies over the conduction edge or within 0.6 eV of it, so in a larger cell the band may take its electrons.", "At charge −1, a start whose charge was trapped further off, and so doesn't count as this defect's, lay 0.7 eV lower in the search."], "note_on_the_runs": "A run of rough relaxations has up to four, with the time of all and the steps of the longest.", "run_times": ["rough r²SCAN relaxations of a search, in our DFT code, 52 runs (168 atoms): 53 to 906 s each on 8 vCPUs (AMD EPYC, Intel Xeon).", "relaxations with a learned potential, and not DFT, 4 runs (168 atoms): 5 to 7 s each on one shared H100.", "rough r²SCAN relaxations of a search, in our DFT code, 55 runs (168 atoms): 150 to 2,716 s each on 4 vCPUs (AMD EPYC, AMD EPYC 9755, Intel Xeon).", "r²SCAN relaxation and single point, in our DFT code, 5 runs (168 atoms): 179 to 1,015 s each on 8 vCPUs (AMD EPYC, Intel Xeon).", "single points in HSE06, DD-PBE0, HISS, with the search for lower states, in our DFT code, 3 runs (168 atoms): 47 to 146 s each on one H100.", "HSE06 relaxation and single point, in our DFT code, 3 runs (168 atoms): 29 to 84 s each on one H100.", "single points in HSE06, DD-PBE0, HISS, with the search for lower states, in our DFT code, 2 runs (168 atoms): 55 to 58 s each on one H200.", "HSE06 relaxation and single point, in our DFT code, 2 runs (168 atoms): 22 to 24 s each on one H200.", "r²SCAN force constants by finite differences, in our DFT code, 3 runs (168 atoms): 271 to 384 s each on 8 vCPUs (AMD EPYC, AMD EPYC 9755).", "the molecule O₂ in each method, in our DFT code (2 atoms): 46 s on one H200.", "the molecule H₂ in each method, in our DFT code (2 atoms): 47 s on one H200.", "rough r²SCAN relaxations of a search, in our DFT code (168 atoms): 11 s on one H200.", "single points in r²SCAN, HSE06, DD-PBE0, HISS, with the search for lower states, in our DFT code (168 atoms): 133 s on one H200.", "single points in HSE06, with the search for lower states, in our DFT code (168 atoms): 37 s on one H200.", "r²SCAN relaxation and single point, in our DFT code (168 atoms): 18 s on one H200."]}